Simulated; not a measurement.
{"formula": "K4Sm3TbTe8", "space_group": "R-3m", "property": "effective masses", "method": {"name": "r²SCAN+rVV10 without spin–orbit coupling or phonons, as the bare bands' conductivity masses, averaged over each edge's carriers at 300 K", "program": "Our DFT code and BoltzTraP2 26.3.1", "known_error": "We have no test with 4f electrons in the core, and in our tests against HSE06 with spin–orbit coupling, r²SCAN's mean masses were 8% off for the electrons of 12 semiconductors and 13% off for the holes of nine, which were mostly too light."}, "notes": ["A carrier's mass is the harmonic mean over directions.", "The distance to the next band is the least at one k-point, among the states within 0.1 eV of the edge.", "Spin–orbit coupling on its heavy atoms can change the masses markedly.", "Real 4f levels, which are left out, can lie within the gap, and then take the place of a band edge.", "Spin–orbit coupling splits a degenerate valence top, and can make the holes' density-of-states mass lighter.", "The calculated cell is nearly 4 copies of a smaller one. That folds the bands, so the next band can be the same one, brought from another wavevector.", "The remaining notes are on the crystal's structure and ground state.", "Sm and Tb are calculated as trivalent, with their 4f electrons held in the core, so those moments and levels are left out. Their PAW files are pslibrary's, regenerated with an added f projector that was set by agreement with VASP.", "Sm's empty 4f level may really lie below the conduction band, and narrow the gap.", "The gap in r²SCAN+rVV10 is typically 20 to 30% too narrow, by our tests.", "With spin–orbit coupling a gap in r²SCAN+rVV10 is usually too narrow, so it needn't be nearer the real one than the gap without.", "The ground state's values with spin–orbit coupling are our DFT code's without it, plus the changes that VASP finds in r²SCAN, since our DFT code can't add it with our PAW files that hold 4f electrons in the core."], "caution": "The crystal's structure or ground state is in some doubt; see the notes after the results.", "structure": {"cell": {"a": 9.03, "c": 24.32}, "sites": [["K", "3a", 0, 0, 0], ["K", "9e", 0.5, 0, 0], ["Sm", "9d", 0.5, 0, 0.5], ["Tb", "3b", 0, 0, 0.5], ["Te", "6c", 0, 0, 0.2387], ["Te", "18h", 0.165, 0.835, 0.5715]], "relaxed_in": "r²SCAN+rVV10", "starting_structure": "a calculated one from the Alexandria database"}, "values": {"electron_mass_mₑ": 0.52, "electron_masses_by_direction_mₑ": {"in the ab plane": 0.45, "along c": 0.76}, "electron_density_of_states_mass_mₑ": 1.0, "effective_density_of_conduction_states_at_300_K_per_cm3": 2.7e+19, "distance_to_the_next_conduction_band_eV": 0.01, "hole_mass_mₑ": 0.52, "hole_masses_by_direction_mₑ": {"in the ab plane": 0.38, "along c": 2.1}, "hole_density_of_states_mass_mₑ": 1.0, "effective_density_of_valence_states_at_300_K_per_cm3": 2.5e+19, "distance_to_the_next_valence_band_eV": 0.0}, "ground_state": {"method": "r²SCAN+rVV10", "program": "our DFT code", "energy_above_hull_meV_per_atom": 1, "magnetic_order_without_4f_moments": "none"}, "notes_on_the_results": {"notes": ["Two bands meet at the valence top, to within 5 meV.", "The remaining notes are on the crystal's structure and ground state.", "The ground state's band edges weren't searched for again with spin–orbit coupling, so its gap with that may be too wide."]}, "run_times": {"this_property": ["Our DFT code, r²SCAN+rVV10 single point with band energies, 6 runs (16 atoms, 16 k-points): from 12 s (bands at 17 k-points) to 69 s (bands at 320 k-points) on 16 vCPUs (Intel Xeon), summing to 4.9 min.", "BoltzTraP2, band interpolation and Boltzmann transport (16 atoms, 6 bands, 592 irreducible k-points): 8 s on 4 vCPUs (AMD EPYC).", "Together these used 79 vCPU-minutes."]}}